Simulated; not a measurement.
{"formula": "Cs2H2SiP4O14", "space_group": "P-1", "property": "refractive index and optical absorption", "method": {"name": "r²SCAN by independent particles, moved to HSE06's gap, without excitons, local fields, phonons or spin–orbit coupling", "program": "dft", "known_error": "In our tests on 54 crystals with direct gaps over 1.2 eV, it missed the refractive index measured below the gap by 3% on average, while Abbe numbers were about a quarter too high, and absorption near the edge was often only half the measured."}, "notes": ["The onsets share the error of HSE06's gap. In our tests on 19 crystals other than halides to which it gave over 6 eV, HSE06 missed the measured gap, mostly an edge of absorption, by 0.65 eV on average, and was usually too narrow.", "The remaining notes are on the crystal's structure and ground state.", "The gap in r²SCAN is typically 20 to 30% too narrow, by our tests."], "values": {"refractive_index_at_long_wavelengths": 1.55, "electronic_permittivity": 2.39, "refractive_index_at_589_nm": 1.56, "refractive_index_at_589_nm_by_polarisation": {"at 37° from b": 1.55, "at 27° from c": 1.55, "at 41° from a": 1.57}, "birefringence_at_long_wavelengths": 0.024, "birefringence_at_589_nm": 0.025, "abbe_number": 85, "onset_of_direct_absorption_at_1_per_μm_eV": 8.27, "onset_above_band_gap_eV": 1.14, "onset_of_direct_absorption_at_10_per_μm_eV": 9.32, "direct_absorption_at_589_nm_per_μm": 0, "efficiency_of_an_ideal_solar_cell_0.5_μm_thick_by_direct_absorption_percent": 0.0}, "structure": {"cell": {"a": 9.153, "b": 9.254, "c": 9.542, "alpha": 94.78, "beta": 111.03, "gamma": 112.84}, "sites": [["Cs", "2i", 0.2876, 0.2595, 0.4631], ["Cs", "2i", 0.3072, 0.6716, 0.7814], ["H", "2i", 0.0221, 0.753, 0.3706], ["H", "2i", 0.4229, 0.0674, 0.8131], ["Si", "1a", 0, 0, 0], ["Si", "1c", 0, 0.5, 0], ["P", "2i", 0.1909, 0.1223, 0.8007], ["P", "2i", 0.2061, 0.6525, 0.3527], ["P", "2i", 0.2562, 0.8588, 0.1422], ["P", "2i", 0.2601, 0.3557, 0.0635], ["O", "2i", 0.0673, 0.1464, 0.6644], ["O", "2i", 0.0823, 0.6828, 0.4153], ["O", "2i", 0.0973, 0.517, 0.201], ["O", "2i", 0.1051, 0.9942, 0.8757], ["O", "2i", 0.1395, 0.4238, 0.9664], ["O", "2i", 0.1397, 0.9408, 0.1403], ["O", "2i", 0.1501, 0.2029, 0.1003], ["O", "2i", 0.1548, 0.6963, 0.0195], ["O", "2i", 0.3041, 0.8161, 0.3082], ["O", "2i", 0.3121, 0.0781, 0.7482], ["O", "2i", 0.3154, 0.2869, 0.9375], ["O", "2i", 0.3347, 0.6205, 0.4749], ["O", "2i", 0.4224, 0.4698, 0.1988], ["O", "2i", 0.4225, 0.964, 0.1335]], "relaxed_in": "r²SCAN", "starting_structure": "a measured one from the Crystallography Open Database"}, "ground_state": {"method": "r²SCAN", "program": "dft", "energy_above_hull_meV_per_atom": 0, "magnetic_order": "none"}, "notes_on_the_results": {"notes": ["Every transition is moved up by 1.09 eV, which makes the least direct gap 7.13 eV, as in HSE06. That is also its band gap.", "The transition across r²SCAN's least direct gap, at Γ, is forbidden or nearly so: its Kane energy 2|p|²/m is under 0.01 eV. The first transition at that point whose mean Kane energy is 1 eV or more lies 1.87 eV higher.", "Direct absorption that is under 1 per μm, but can still matter in a thick piece, begins at the least direct gap of 7.13 eV.", "Some polarisation reaches 1 per μm at 7.90 eV, and at 8.52 eV all of them do, a spread of 0.61 eV. The first polarisation lies at 17° from a and the last at 58° from c, 85° apart.", "Up to 14 eV, the mean ε₂, smoothed, has a peak of 2.5 at 11.7 eV."]}, "run_times": {"this_property": ["HSE06 single point with band energies (46 atoms, 8 k-points, bands at 4 k-points): 35 s on 32 vCPUs (AMD EPYC).", "r²SCAN single point with independent-particle optics, 2 runs (46 atoms, 3×3×3 k-mesh): 26 s (1 k-point for the optics, 96 empty bands) and 17 min (151 empty bands) on 16 vCPUs (AMD EPYC).", "Together these used 5.0 vCPU-hours."]}}